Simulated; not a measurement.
{"formula": "TiTaCu2Si4", "space_group": "P4mm", "property": "optical response and colour of a metal", "method": {"name": "r²SCAN", "program": "dft", "known_error": "In our tests on 21 metals, its reflectance near 633 nm missed the measured one by 4 percentage points in the median, but by 19 to 28 in copper, TiN and AuAl₂, and in an earlier test by 38 in VN."}, "notes": ["The spectrum is that of independent particles, without local fields or spin–orbit coupling. The free electrons' damping isn't calculated, but taken as 0.1 eV. The transitions between bands are smeared by 0.1 eV, and their lifetimes, which would smooth peaks and dips, are left out.", "A reflectance is a flat surface's at normal incidence, and the colour is that of its mirror reflection in daylight. They and ε are means over polarisations. The film is free-standing and has that mean ε, and the sunlight is AM1.5G. The sphere is far smaller than the wavelength, and a value for a range is a mean over photon energy.", "r²SCAN puts the filled d bands of Cu too high, so any transitions from them begin too low, in a true metal by some tenths of an eV.", "The lowest plasmon is taken as the first energy at which ε₁ rises through zero with an ε₂ under 2, or under 5 if that zero is sharp. The strongest peak of energy loss can lie far higher. Over 8 eV ε₁ often grazes zero, so the plasmon can be many eV wide, and another zero could have counted. Its energy hasn't been tested against measurement."], "values": {"unscreened_plasma_energy_of_free_electrons_eV": 3.08, "least_unscreened_plasma_energy_over_polarisations_eV": 1.66, "polarisation_of_plasmon_and_onset": "across c", "lowest_plasmon_eV": 19.41, "interband_onset_eV": null, "reflectance_percent": {"450 nm": 50, "550 nm": 51, "633 nm": 58, "650 nm": 59}, "permittivity_at_633_nm": {"ε1": 4.4, "ε2": 31}, "interband_ε2": {"0.5 eV": 24, "0.75 eV": 25, "1 eV": 26, "1.25 eV": 27, "1.5 eV": 25, "2 eV": 29, "3 eV": 20, "5 eV": 14}, "colour_CIELAB": {"L*": 78, "a*": 4, "b*": 2, "C*": 5}, "sunlight_absorbed_by_an_opaque_piece_percent": 46, "daylight_through_a_10_nm_film_percent": 20, "width_of_hyperbolic_range_eV": 0.0, "absorption_of_a_small_sphere_in_water_um2_per_um3": {"400 to 700 nm": 10, "700 to 1350 nm": 3.3}, "mean_interband_ε2_from_800_to_2500_nm": 26}, "structure": {"cell": {"a": 3.559, "c": 8.665}, "sites": [["Ti", "1a", 0, 0, 0], ["Ta", "1b", 0.5, 0.5, 0.4562], ["Cu", "2c", 0.5, 0, 0.7352], ["Si", "1a", 0, 0, 0.5513], ["Si", "1b", 0.5, 0.5, 0.9213], ["Si", "2c", 0.5, 0, 0.2257]], "relaxed_in": "r²SCAN", "starting_structure": "a calculated one from the Open Quantum Materials Database"}, "ground_state": {"method": "r²SCAN", "program": "dft", "energy_above_hull_meV_per_atom": 0, "magnetic_order": "none"}, "notes_on_the_results": {"notes": ["The free electrons' plasma energy is 3.08 eV (3.6 across c and 1.7 along c). The plasmon is given for light polarised across c, where the crystal conducts best. That polarisation's ε₁ first rises through zero at 0.60 eV, but with an ε₂ of 22 that is too damped to count as a plasmon. The lowest zero that is sharp, or has little loss, is the plasmon at 19.41 eV.", "Up to 8 eV, the mean ε₂ of the transitions between bands has a local peak of 34 at 1.8 eV. For light polarised across c, the ε₂ of the transitions between bands is already over 1 at 0.3 eV, the lowest energy that is looked at, so no onset is given. A clear window, in which it stays under 1 just above the plasmon, is looked for only where the plasmon lies under 5 eV.", "At 633 nm, depending on the polarisation, it reflects 57% across c and 61% along c, a contrast of 4 points.", "The absorption of a small sphere of it in water has no strong, clear peak between 0.5 and 5 eV, but rises to 36 μm² per μm³ by 5 eV. The sphere's plasmon needs ε₁ near −3.5 and a small ε₂.", "From 4.17 eV to 4.71 eV, ε₁ is negative for one polarisation and positive for another, and that is the widest of several such stretches. But to count as hyperbolic it has to be larger in size than ε₂ in both, and no such range is 0.05 eV wide. Within that stretch it comes nearest at 4.58 eV, where ε is 1.0 + 14i across c and −0.94 + 12i along c."]}, "run_times": {"this_property": ["r²SCAN single point with independent-particle optics (8 atoms, 576 k-points, 85 bands, k·p interpolation between the k-points): 64 s on 4 vCPUs (AMD EPYC)."]}}